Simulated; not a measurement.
{"formula": "CdZn2S3", "space_group": "Cc", "property": "phonon spectrum", "method": {"name": "harmonic phonons by finite displacements in r²SCAN", "program": "The DFT code for the forces and phonopy 4.13 for the dynamical matrices, with our own scripts for the force constants, their interpolation and the sums", "known_error": "In our tests of r²SCAN on insulators without moments, the highest optical frequency at Γ, without any longitudinal shift, was typically 1.3% from the measured one (91 crystals) and the entropy at 298 K 1.2% (62), with nine in ten within about 6 and 4%, but one soft polar mode was 30% too low. Those tests had phonopy's usual interpolation, and not this one, which hasn't been tested against measurement. It's least sure for the softest sound waves, which it can make too stiff or too soft, and so for the displacements, above all in layers, chains or molecules."}, "notes": ["The force constants are from frozen waves at 6 distinct wavevectors, on a superlattice that is at least 13 Å across.", "The LO–TO splitting is from Born charges and ε∞ found by perturbation theory with r²SCAN.", "The optical frequencies at Γ are without the shift of the longitudinal modes.", "The sums over the modes are given whether or not the crystal survives to each temperature, and leave out anharmonicity and thermal expansion.", "An instability between the calculated wavevectors could be missed, as could a weak one to a uniform strain.", "The Debye temperature is that of a Debye spectrum with the same mean frequency, and can lie far from the usual one, which rests on the sound waves.", "Wavevectors q are in the reciprocal axes of the conventional cell. After ≡ comes the shortest equivalent one.", "The remaining notes are on the crystal's structure and ground state.", "The gap in r²SCAN is typically 20 to 30% too narrow, by our tests."], "values": {"has_imaginary_modes": false, "highest_frequency_cm-1": 337, "optical_frequencies_at_gamma_cm-1": [55, 57, 68, 73, 82, 87, 96, 101, 108, 110, 165, 169, 174, 174, 184, 251, 256, 257, 267, 270, 278, 278, 283, 287, 292, 293, 309, 310, 316, 321, 322, 327, 328], "highest_longitudinal_frequency_at_gamma_cm-1": 337, "frequencies_at_zone_boundary_cm-1": {"q = (0, 0, 1/2)": [45, 45, 47, 47, 68, 68, 87, 87, 99, 99, 105, 105, 129, 129, 169, 169, 177, 177, 260, 260, 264, 264, 278, 278, 283, 283, 293, 293, 309, 309, 320, 320, 324, 324, 325, 325], "q = (1, 0, 0) ≡ (0, 1, 0)": [47, 49, 55, 57, 67, 68, 75, 77, 85, 90, 106, 107, 122, 130, 168, 170, 180, 193, 259, 262, 265, 269, 276, 278, 280, 286, 288, 298, 302, 307, 313, 314, 322, 324, 330, 331], "q = (1/2, 1/2, 0)": [50, 58, 62, 65, 70, 71, 81, 86, 90, 97, 103, 108, 125, 136, 162, 169, 172, 177, 257, 267, 270, 273, 275, 280, 284, 289, 295, 296, 302, 306, 314, 318, 320, 323, 326, 332], "q = (1/2, 1/2, 1/2)": [53, 55, 56, 63, 67, 71, 72, 82, 85, 87, 92, 99, 138, 144, 158, 164, 182, 192, 264, 266, 270, 274, 275, 276, 281, 287, 292, 296, 296, 303, 312, 314, 320, 324, 328, 332], "q = (1, 0, 1/2) ≡ (0, 1, 1/2)": [57, 57, 66, 66, 75, 75, 82, 82, 90, 90, 99, 99, 147, 147, 159, 159, 171, 171, 266, 266, 274, 274, 279, 279, 285, 285, 292, 292, 303, 303, 315, 315, 324, 324, 327, 327]}, "dispersion_cm-1": {"(ζ, 0, 0)": {"ζ = 0": [0, 0, 0, 55, 57, 68, 73, 82, 87, 96, 101, 108, 110, 165, 169, 174, 174, 184, 251, 257, 267, 270, 278, 278, 283, 287, 291, 293, 309, 310, 315, 316, 321, 322, 328, 335], "ζ = 1/2*": [44, 48, 63, 66, 68, 74, 79, 83, 89, 98, 103, 109, 125, 149, 156, 166, 173, 179, 257, 266, 273, 273, 274, 279, 282, 291, 291, 297, 302, 305, 314, 318, 322, 323, 325, 332], "ζ = 1": [47, 49, 55, 57, 67, 68, 75, 77, 85, 90, 106, 107, 122, 130, 168, 170, 180, 193, 259, 262, 265, 269, 276, 278, 280, 286, 288, 298, 302, 307, 313, 314, 322, 324, 330, 331]}, "(0, ζ, 0)": {"ζ = 0": [0, 0, 0, 55, 57, 68, 73, 82, 87, 96, 101, 108, 110, 166, 169, 174, 174, 185, 251, 256, 267, 270, 278, 278, 282, 287, 292, 293, 309, 310, 313, 321, 322, 323, 327, 335], "ζ = 1/2*": [28, 44, 57, 62, 64, 70, 75, 77, 83, 89, 97, 98, 109, 157, 168, 172, 180, 188, 254, 260, 268, 272, 275, 280, 281, 283, 292, 296, 301, 310, 313, 316, 323, 323, 328, 333], "ζ = 1": [47, 49, 55, 57, 67, 68, 75, 77, 85, 90, 106, 107, 122, 130, 168, 170, 180, 193, 259, 262, 265, 269, 276, 278, 280, 286, 288, 298, 302, 307, 313, 314, 322, 324, 330, 331]}, "(0, 0, ζ)": {"ζ = 0": [0, 0, 0, 55, 57, 68, 73, 82, 87, 96, 101, 108, 110, 165, 169, 174, 174, 184, 255, 257, 267, 270, 276, 278, 283, 287, 290, 293, 308, 310, 316, 321, 322, 323, 328, 328], "ζ = 1/4*": [27, 28, 54, 54, 63, 69, 79, 84, 86, 100, 102, 105, 106, 159, 170, 174, 175, 177, 257, 259, 266, 268, 277, 279, 281, 286, 290, 295, 308, 309, 318, 321, 323, 323, 327, 327], "ζ = 1/2": [45, 45, 47, 47, 68, 68, 87, 87, 99, 99, 105, 105, 129, 129, 169, 169, 177, 177, 260, 260, 264, 264, 278, 278, 283, 283, 293, 293, 309, 309, 320, 320, 324, 324, 325, 325]}}, "density_of_states": {"bin_width_cm-1": 20, "percent_of_modes": [0, 1, 7, 11, 12, 4, 1, 3, 8, 2, 0, 0, 2, 15, 12, 10, 11]}, "mean_frequency_cm-1": 199, "mean_frequency_by_element_cm-1": {"Cd": 102, "Zn": 147, "S": 267}, "debye_temperature_of_the_mean_frequency_K": 382, "widest_gap_cm-1": 58, "branch_groups": [{"branches": 18, "range_cm-1": [0, 193], "kinetic_energy_percent": {"Zn": 56, "Cd": 30, "S": 14}}, {"branches": 18, "range_cm-1": [251, 337], "kinetic_energy_percent": {"S": 86, "Zn": 11}}], "zero_point_energy_meV_per_atom": 37.1, "vibrational_free_energy_meV_per_atom": {"50 K": 36, "100 K": 33, "200 K": 15, "298 K": -13, "600 K": -141, "1000 K": -369}, "vibrational_entropy_J_per_K_mol_atoms": {"50 K": 4.0, "100 K": 10.9, "200 K": 22.9, "298 K": 31.6, "600 K": 48.2, "1000 K": 60.7}, "isochoric_heat_capacity_J_per_K_mol_atoms": {"50 K": 6.9, "100 K": 13.6, "200 K": 20.5, "298 K": 22.7, "600 K": 24.4, "1000 K": 24.7}, "isochoric_specific_heat_at_298_K_J_per_g_K": 0.402, "mean_on_site_force_constant_N_per_m": {"Cd": 102, "Zn": 106, "S": 145}, "rms_displacement_along_one_axis_at_298_K_Å": {"Cd": 0.118, "Zn": 0.108, "S": 0.097}, "rms_displacement_along_one_axis_at_0_K_Å": {"Cd": 0.045, "Zn": 0.048, "S": 0.05}, "rms_displacement_by_axis_at_298_K_Å": {"Cd": {"a": 0.117, "b": 0.116, "c": 0.12}, "Zn": {"a": 0.107, "b": 0.107, "c": 0.108}, "S": {"a": 0.097, "b": 0.096, "c": 0.098}}}, "structure": {"cell": {"a": 6.787, "b": 11.804, "c": 6.76, "beta": 109.08}, "sites": [["Cd", "4a", 0, 0.0869, 0], ["Zn", "4a", 0.0004, 0.417, 0.0028], ["Zn", "4a", 0.0017, 0.2547, 0.5038], ["S", "4a", 0.1053, 0.4185, 0.3696], ["S", "4a", 0.1357, 0.2625, 0.8717], ["S", "4a", 0.1386, 0.0947, 0.3946]], "relaxed_in": "r²SCAN", "starting_structure": "a calculated one from the Alexandria database"}, "ground_state": {"method": "r²SCAN", "program": "dft", "energy_above_hull_meV_per_atom": 10, "magnetic_order": "none"}, "notes_on_the_results": {"notes": ["For the interpolation, each force constant, apart from the dipoles' part, which is summed by Ewald's method, is shared among its pair's periodic images, with weights that fall as the seventh power of their distance, and the shares are then adjusted to meet Born and Huang's conditions of rotational invariance and zero stress. That leaves the modes at the superlattice's own wavevectors as they were calculated.", "The zone's boundary is listed only where a wave doubles the cell. The softest mode there has 50% of its kinetic energy on Cd, 28% on Zn and 22% on S. Cd moves furthest.", "The dispersion's lines are in the reciprocal axes of the conventional cell, and run from Γ up to the wave that doubles the primitive cell. A point with * is interpolated, which is least sure for the lowest branches, and can make a real mode imaginary, or an imaginary one real. At ζ = 0 the longitudinal modes have their shift for that direction."]}, "run_times": {"this_property": ["r²SCAN single point (12 atoms, 128 k-points): 30 s on 4 vCPUs (AMD EPYC).", "r²SCAN single point, 162 runs: from 10 s (12 atoms, 128 k-points) to 46 s (24 atoms, 64 k-points) on 16 vCPUs (AMD EPYC), summing to 65 min.", "r²SCAN DFPT permittivity and Born charges with their ground state (12 atoms, 4×4×4 k-mesh, further k-points of its own for the field's response): 38 s on 16 vCPUs (AMD EPYC).", "phonopy, phonon spectrum and thermal properties from given force constants (12 atoms): 5 s on 4 vCPUs (AMD EPYC).", "phonopy, phonon spectrum and thermal properties from given force constants (12 atoms): 30 s on 1 vCPU (Intel Xeon).", "phonopy, phonon density of states from given force constants (12 atoms): 11 s on 1 vCPU (Intel Xeon).", "phonopy, phonon dispersion from given force constants (12 atoms): 1 s on 1 vCPU (Intel Xeon).", "Together these used 17 vCPU-hours."]}}